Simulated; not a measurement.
{"film": "Mo2N", "face": "β-Mo₂N(001)", "precursor": "Mo(N(CH3)2)4", "co_reactants": ["N2H4"], "about": "A calculated cycle of thermal atomic layer deposition (ALD), in growth on one face of the film itself, so it says nothing of nucleation on another material. Its values are calculated, and use a measurement only where they say so. The precursor and the process may never have been tried, and volatility wasn't calculated. * marks an adsorbed species, (g) a gas and (s) a solid. Formulas show which atoms are joined, and no multiple bonds.", "caveat": "In rev-vdW-DF2's tests of this slab with Cl, CO and an adatom, a finer k-mesh than the energies' moved an energy of adsorption by up to 0.03 eV (1.3%), a wider cell (where the site was the same) by 0.01 eV (0.4%), and more held layers by 0.01 eV (0.6%), where the percentages are of those energies' mean size. In rev-vdW-DF2 3.5% of the bulk crystal's phonon modes are imaginary, down to 125i cm⁻¹, so it may distort, though this slab didn't. By that functional's static energies this ending would take up more N wherever the film is stable, so a lone fragment here binds to a face that would probably be partly covered. Vibrations are taken on a rigid slab, so by the reduced mass the stretch of a bond to one of its N, other than H's, can be a quarter or more too low. The film is taken to be this form of the crystal, though it may grow in another, or be amorphous.", "series": ["Thermal ALD on β-Mo₂N(001) with N2H4, in which the metal's precursor changes", "Thermal ALD on β-Mo₂N(001) from Mo(N(CH3)2)4, in which the co-reactant changes", "Thermal ALD from Mo(N(CH3)2)4 and N2H4, in which the film or its face changes"], "conditions": "Mo(N(CH3)2)4 at 10 Pa for 2 s, then N2H4 at 100 Pa for 10 s, each followed by 5 s in vacuum.", "method": {"slab": "The slab was cut from the crystal at rev-vdW-DF2's lattice (a = 4.244, c = 7.987 Å), and is 10.3 Å thick, with its lowest 67% of atoms held and Mo and N outermost. In rev-vdW-DF2 it had the lowest surface energy of 12 endings with the film's own formula, of 8 low-index faces that aren't polar, each in its smallest cell.", "dft": "Plane-wave PAW DFT in our DFT code. Each adsorbed fragment and each step was calculated alone on a slab about 11 to 14 Å wide. Learned potentials proposed poses and paths, and rev-vdW-DF2 gave the structures and the adsorbates' harmonic vibrations. r²SCAN+rVV10, optB88-vdW and RPBE are single points on those. optB88-vdW is close kin to rev-vdW-DF2, so their agreement shows little. RPBE has no dispersion, and can leave a molecule unbound on those structures, which acts as a false barrier to its landing, so its kinetics means little for bulky precursors.", "network": "The steps were listed by rule: the loss of each ligand, the scissions of small fragments, chosen transfers of H and of ligands, and the ways to volatile products. A step outside that list may be faster. A metal complex or silane that any of our cycles doses is taken only in the pose in which it lands, even where a step makes it on the face. Some have a form that is lower by 0.2 to about 2 eV, so such a step can be far too slow. A larger ligand breaks down only by the one or two routes that a rough search with the learned potential PET-MAD found easiest, and takes H in one order. That choice matters: for one Ru precursor, adding other cycles' carbon fragments cut the growth 7 to 600 times, and the precursor's own deposition thousands of times. On a nitride the metal can also take one NH3, or a fragment of it, which may have fewer H as ligands leave. It keeps that while its other ligands leave in one assumed order. The metal and its N then join a nitride as at a kink, bare or with one adsorbed O, or in the further run with one halogen, and nitrides can grow in every run. No N bridges two adsorbed metal atoms, and the slab's own N can be bonded to, but leaves only by way of the solid. An amine or a hydrazine gives the metal N only by breaking on the face. For crowding, species with only N, H and the metal count as a co-reactant's, whichever reactant brought their N.", "rates": "Harmonic transition-state theory, on the adsorbates' own modes less a saddle's lowest, with those under 50 cm⁻¹ raised to that, and ideal gases with their full entropy. There's no tunnelling, and equivalent paths count once. Diffusion and a molecule's landing in its adsorbed state are assumed to have no barrier. An atom joins or leaves a solid, with no barrier, as a bare adatom. On a flat face a lone one usually lies well above the solid, so the last ligand may leave more easily at a real step or island. A metal atom can also do so with one of the face's O, as at a kink, and in a further run with one halogen. Either can give etching, which may or may not be real. Where DFT's layers of a compound film's own elements, or of Al or Zn, gather into islands, atoms also pass straight between those and the solids, which can speed etching as well as growth, though a step's values are a lone adatom's. Other atoms first have to leave theirs.", "simulation": "Our own mean-field rate equations, with 15 sites a nm² and nothing fitted to measurements, ran from the clean face for up to 100 cycles. Residues can go on building up for thousands, so even a growth that isn't marked as still changing may later fall, or stop. By-products never return, one with a metal, Si or B but no C or H leaves no faster than its vapour pressure in that functional allows (where it isn't also a reactant, and the calculated solids and 100 Pa of O2 can make it up; RPBE's is often many powers of ten above the others', and can give false etching), and the face keeps its structure. In a cycle, residues stay on top and block the face, and a solid that their chemical potentials favour is only noted. The precursor was also run by itself, on the steps that all its cycles on this face share, and once more with its metal's carbides, nitrides, oxides and phosphides free to grow and one atomic layer of the film within reach. Any carbon of its own can also become graphite, with no barrier, in a third such run, and in no other. In those three its own O, and its N except on a nitride, are crowded as its other fragments are. No other solid has a surface of its own, so the model can miss the growth of an oxide that ends a real window. The cycles ended sooner only where they repeated exactly, or were very slow to integrate. Any others are marked as still changing if their deposit varied by over 5% plus 0.005 atoms a nm² in the last 30, unless they swing. A swing's mean can depend on the time steps. The metal and each calculated compound of the film's two elements can grow, with no barrier to nucleation or to mixing, though a bare metal atom reaches a compound only through its pure solid, and one atomic layer of the earlier film can react in each cycle, or in the whole of a reactant's run by itself. Many windows rest on that depth. Bare foreign adatoms that are under 1e-20 a site name no solid, unless the face also holds islands of them, or bare carbon chains.", "crowding": "A fragment's binding weakens as in DFT's layers of it, or of one with the same two or more atoms other than H, and steeply beyond the densest, which a small cell can make too sharp for a large ligand. Any other, and NH3, is raised by the layer's spreading pressure times its van der Waals footprint, and if it's volatile by at most its binding. Any attraction in DFT's layers is left out, unless single atoms gather into islands. A gas with a calculated vapour pressure counts as volatile above 1e-4 Pa, a sharp switch that can itself start or stop the growth. Only this cycle's own layers lend their curves, so another cycle on this face may crowd the same fragment differently. A molecule that may lie on top of the layer takes almost no room, so one that evaporates slowly can pile up past a layer. A metal complex's saddle is raised as its reactants are, and any other by the mean of its two sides. There are no hydrogen bonds between unlike species, so NH3 and H2O are hindered too much. In 5678 of our rev-vdW-DF2 calculations of a fragment or a saddle in a layer of another, made after this rule was chosen, the mean rise was 0.52 eV, and 0.80 eV by this rule, whose mean error was 0.50 eV (77% of the rises' mean size). 40% of those layers were of O, CO, Cl or F, and 75% on pure metals. A full layer can jam, since a step's products need their whole size in it, which can give a false lack of growth. Growth can be very sensitive to those sizes: making one residue 7% smaller cut one cycle's a hundredfold, and giving fragments that differ only in H their own sizes, in place of one, moved some onsets by over 200 K, in several functionals alike. The model also assumes that H crowds only H, that bare metal atoms crowd only each other, that a co-reactant's own O, N, halogen, Si, B, Al or Zn species crowd only each other (but for O beside a halide or oxide precursor), and that all the rest crowd each other. In DFT's layers those groups do crowd each other. The assumption stands in for a real layer's defects and for reactions on top of it, so the groups' amounts can add up to more than a real face holds. One further run has a single group. Where a layer was calculated in two cells, and its lone fragment binds more strongly in the wider one than in the narrower, that gain is left out, as is any smaller repulsion."}, "checks_against_measurements": ["This model missed our pass mark against published processes (70% of each outcome right, and temperatures within 50 K, better than guessing their median and 75% in order). So did an earlier version, whose cases guided its changes. It ran at its own doses, on flat faces, and is fitted to no case, but wasn't built blind to any. Growth counted, self-limited or not, at any temperature that the paper tried, unless one foreign solid stayed favoured. The figures are rev-vdW-DF2's. Its new cases are too few for a pass. Of 6 processes that grew the metal, it grew it in 3, but all of those are just old cases with one more dose. In 6 that grew an oxide or a nitride, it grew no metal, but nothing else either. For 7 precursors, its temperatures of decomposition were a mean 219 K from the published ones (42% of the absolute temperature; +162 K with its sign), or 120 K (23%; +40 K) if their carbon can become graphite, against 85 K for guessing their median. Many of the published ones are only upper bounds, and one is disputed. On the old cases, which are no test of the changes, it grew the metal in 19 of the 24 that did (RPBE in 4, and rev-vdW-DF2 in 2 if every adsorbate crowds every other), and wrongly in 3 of the 11 that didn't. It was off by 78 K (16%; +58 K) in 18 lowest reported temperatures of growth, against 47 K for guessing, and by 267 K (50%; +255 K) in 8 of decomposition, or 126 K (24%; +37 K) with graphite, against 86 K. Temperatures outside 50 to 650 °C count as those ends, and without graphite 9 of the 15 precursors didn't decompose below 650 °C. Most of the processes that grew the metal burn the ligands of Ru, Rh or Ir, and none confirms the model's growth from a chloride, or of a silicide or an aluminide.", "The model also missed our pass mark on published processes for Co, Cu, Ni, Pt, W and four nitrides, with no silicide or aluminide among them. They were listed beforehand, but the model was then changed after runs on closely related cycles, and a few weren't calculated. In rev-vdW-DF2 it grew the metal in 13 of 15 that did (7 if every adsorbate crowds every other, and 4 in RPBE), though two of those were only a Cu precursor's own decomposition. The count stayed at 13 until more of nitrogen's steps were added, which made it 14, but that came after these results had been seen, so the gain is no test. It grew the metal in just 2 of 12 more that had been set aside as poorer tests. It grew a conducting nitride in 2 of 10 that did, and only from 450 °C. Of 28 that gave an oxide, another nitride or nothing, it wrongly grew the conductor in 11 (4 with that crowding), and nothing in 14. With O₂ or O₃ as the only co-reactant, all 12 processes of Co, Cu, Ni and W really gave oxides, but it gave the metal in 7. It was off by a mean 122 K (23% of the absolute temperature; +89 K with its sign) in 11 lowest reported temperatures of growth, most of all on the nitrides, against 79 K for guessing their median. In 11 temperatures of decomposition, many only bounds and none on Cu or Ni, it was off by 264 K (51%; +264 K), or 135 K (26%; +84 K) with graphite, against 66 K. Those figures count as 650 °C the 2 that didn't grow below that, and the 7 that didn't decompose (1 with graphite).", "Against the tabulated enthalpies of 26 whole reactions of 12 precursors (halides, carbonyls and RuO₄), for each molecule of precursor, the mean absolute error was 1.57 eV (47% of the mean size) in rev-vdW-DF2, 1.59 (47%) in r²SCAN+rVV10, 1.94 (57%) in optB88-vdW and 1.76 (52%) in RPBE. Every one was too far uphill in every method, so the methods' spread doesn't show this error. VASP repeated three of them in all but RPBE, and was a further 0.05 to 0.36 eV uphill (2% to 13% of the error). In rev-vdW-DF2, 93 differences between them of over 0.3 eV (5.1 on average) were 15% off, and 95% had the right sign. So rev-vdW-DF2 missed our pass mark (0.5 eV and 15%). For 3 that burn two precursors' ligands, the mean absolute error was 5.53 eV (8.9% of the mean size) in rev-vdW-DF2, 4.46 (7.1%) in r²SCAN+rVV10, 5.67 (9.1%) in optB88-vdW and 4.88 (7.8%) in RPBE. So rev-vdW-DF2 missed our pass mark (the same).", "Against 15 barriers of small molecules on Ru, Rh, Ir and NiAl, derived from measurements (three are those of functionals that match molecular beams, one of them RPBE), the mean absolute error was 0.41 eV (46% of the mean size) in rev-vdW-DF2, 0.50 (55%) in r²SCAN+rVV10, 0.35 (39%) in optB88-vdW and 0.16 (18%) in RPBE. On average rev-vdW-DF2 put the 7 from the gas 0.56 eV (77%) too low, the 5 splittings on the surface 0.29 eV (31%) too low and the 3 recombinations 0.28 eV (22%) too high. In rev-vdW-DF2, 29 differences between them of over 0.2 eV (0.87 on average) were 58% off, and 86% had the right sign. So rev-vdW-DF2 missed our pass mark (0.2 eV and 25%, with differences under 50% off and 85% right in sign). RPBE met it. Trends between faces are barely tested. No measured case had a halogen, a precursor or a large ligand, or was on Mo or a silicide.", "Against 9 binding energies of H, O and small molecules on Ru, Rh and Ir, derived from measurements, the mean absolute error was 0.33 eV (29% of the mean size) in rev-vdW-DF2, 0.49 (43%) in r²SCAN+rVV10, 0.33 (29%) in optB88-vdW and 0.29 (25%) in RPBE. In rev-vdW-DF2, all of them were too strong. RPBE's error is mostly that of NH₃ and two alkanes, which it binds too weakly or not at all. In rev-vdW-DF2, 7 differences between them of over 0.2 eV (0.61 on average) were 25% off, and 100% had the right sign. So rev-vdW-DF2 missed our pass mark (0.2 eV and 25%, with differences under 50% off and 85% right in sign). Trends between faces are barely tested. No measured case had a halogen, a precursor or a large ligand, or was on Mo or a compound."], "this_network": {"fragments": 86, "steps": {"with a saddle": 170, "with no saddle on their lowest proposed path": 2, "with an estimated top": 8}, "layers": 13}, "how_steps_are_given": "Each functional's list is the reaction energy and the barrier (electronic, in eV), and log10 of the rate constant per second at 200, 300 and 400 °C. All are for the bare face, and count from reactants that lie apart, so crowding changes them. A rate is the constant times each reactant's coverage, and a landing's is for one site at its dose's pressure. The bonds and the prefactor are rev-vdW-DF2's, and the prefactor goes with the electronic barrier at 300 °C. The lists of fastest steps rank only scissions, chosen transfers and desorption, and not additions or most other reverse steps, which may be faster.", "cycle": {"simulation": "rev-vdW-DF2's at 300 °C", "outcome": "self-limited growth, off the film's composition, with solid C favoured", "its last cycle's balance for each Mo atom, to two figures, without traces but with side reactions, which an endless supply of gas can make huge": "Mo(N(CH3)2)4(g) + 280 N2H4(g) → MoN(s) + 0.14 CH3NCH2(g) + 7.7 HCN(g) + 560 H2(g) + 270 N2(g) + 0.97 NH3(g)", "route": "One closed route along that cycle's net flows, for one unit of MoN. Others run beside it, so its net reaction needn't be the balance.", "net": {"reaction": "Mo(N(CH3)2)4(g) + 5/2 N2H4(g) → MoN(s) + 8 HCN(g) + 13 H2(g)", "electronic energy, and free energy at 200, 300 and 400 °C with each gas at 1 bar, in eV": {"rev-vdW-DF2": [11.44, -3.13, -5.48, -7.86], "r²SCAN+rVV10": [13.14, -1.43, -3.78, -6.16], "optB88-vdW": [10.86, -3.71, -6.06, -8.44], "RPBE": [10.0, -4.57, -6.92, -9.3]}, "agreement": "The functionals agree on the sign at 300 °C, where they differ by up to 3.14 eV, or 56% of its mean size."}, "doses": [{"dose": "Mo(N(CH3)2)4", "sum": "Mo(N(CH3)2)4(g) + N* → MoN(s) + 4 CH3NC* + 6 H2(g)", "steps": [{"step": "Mo(N(CH3)2)4(g) → Mo(N(CH3)2)4*", "rev-vdW-DF2": [-4.03, 0.0, 3.7, 3.6, 3.6], "r²SCAN+rVV10": [-4.87, 0.0, 3.7, 3.6, 3.6], "optB88-vdW": [-4.11, 0.0, 3.7, 3.6, 3.6], "RPBE": [-0.47, 0.0, -1.6, -2.3, -2.8]}, {"step": "Mo(N(CH3)2)4* → Mo(N(CH3)2)3* + N(CH3)2*", "rev-vdW-DF2": [-1.5, 0.15, 11.6, 11.8, 12.0], "r²SCAN+rVV10": [-1.14, 0.11, 12.0, 12.2, 12.3], "optB88-vdW": [-1.52, 0.14, 11.7, 11.9, 12.1], "RPBE": [-1.81, 0.14, 11.7, 11.9, 12.1], "bonds_at_the_saddle": "Mo–N 2.69 Å", "log10_prefactor": 13.1}, {"step": "Mo(N(CH3)2)3* + N* → Mo(N(CH3)2)3N*", "note": "Its lowest proposed path had no saddle. Any further barrier is the height of a pose on that path over the lowest one.", "rev-vdW-DF2": [0.07, 2.7, 4.4, 5.6], "r²SCAN+rVV10": [-0.06, 0.88, 3.1, 4.7, 5.9], "optB88-vdW": [0.06, 0.91, 2.7, 4.4, 5.6], "RPBE": [0.0, 0.99, 1.9, 3.7, 5.0], "log10_prefactor": 12.5}, {"step": "Mo(N(CH3)2)3N* → Mo(N(CH3)2)2N* + N(CH3)2*", "rev-vdW-DF2": [-0.21, 0.65, 6.4, 7.6, 8.5], "r²SCAN+rVV10": [-0.21, 0.7, 5.9, 7.2, 8.1], "optB88-vdW": [-0.17, 0.64, 6.5, 7.7, 8.5], "RPBE": [0.03, 0.57, 7.3, 8.3, 9.1], "bonds_at_the_saddle": "Mo–N 3.27 Å", "log10_prefactor": 13.3}, {"step": "Mo(N(CH3)2)2N* → Mo(N(CH3)2)N* + N(CH3)2*", "rev-vdW-DF2": [0.68, -2.2, 0.5, 2.5], "r²SCAN+rVV10": [0.68, 1.61, -2.9, 0.0, 2.0], "optB88-vdW": [0.71, 1.53, -2.1, 0.7, 2.6], "RPBE": [0.61, 1.74, -4.3, -1.2, 1.0], "bonds_at_the_saddle": "Mo–N 2.69 Å", "log10_prefactor": 14.1}, {"step": "Mo(N(CH3)2)N* → MoN* + N(CH3)2*", "rev-vdW-DF2": [0.76, 1.2, 0.6, 2.8, 4.3], "r²SCAN+rVV10": [0.85, 1.27, -0.2, 2.1, 3.7], "optB88-vdW": [0.75, 1.19, 0.6, 2.8, 4.3], "RPBE": [0.95, 1.42, -1.7, 0.8, 2.7], "bonds_at_the_saddle": "Mo–N 2.89 Å", "log10_prefactor": 13.3}, {"step": "N(CH3)2* → CH3NCH2* + H*", "times": "4", "rev-vdW-DF2": [-0.66, 0.49, 8.9, 9.6, 10.0], "r²SCAN+rVV10": [-0.59, 0.54, 8.4, 9.1, 9.7], "optB88-vdW": [-0.51, 0.58, 8.0, 8.8, 9.3], "RPBE": [-0.36, 0.7, 6.7, 7.7, 8.4], "bonds_at_the_saddle": "C–H 1.48 Å", "log10_prefactor": 13.9}, {"step": "CH3NCH2* → CH3NCH* + H*", "times": "4", "rev-vdW-DF2": [-0.07, 0.37, 10.1, 10.6, 11.0], "r²SCAN+rVV10": [-0.01, 0.39, 9.8, 10.4, 10.8], "optB88-vdW": [-0.01, 0.38, 9.9, 10.5, 10.9], "RPBE": [0.0, 0.38, 9.9, 10.5, 10.9], "bonds_at_the_saddle": "C–H 1.74 Å", "log10_prefactor": 13.9}, {"step": "CH3NCH* → CH3NC* + H*", "times": "4", "rev-vdW-DF2": [0.0, 0.5, 9.0, 9.7, 10.3], "r²SCAN+rVV10": [0.07, 0.52, 8.8, 9.6, 10.2], "optB88-vdW": [0.11, 0.57, 8.2, 9.1, 9.8], "RPBE": [0.01, 0.49, 9.1, 9.8, 10.4], "bonds_at_the_saddle": "C–H 1.54 Å", "log10_prefactor": 14.2}, {"step": "MoN* → MoN(s), as at a kink, with no saddle by assumption", "reaction_energy_eV": {"rev-vdW-DF2": -1.64, "r²SCAN+rVV10": -1.71, "optB88-vdW": -1.57, "RPBE": -1.44}}, {"step": "2 H* → H2*", "times": "6", "rev-vdW-DF2": [0.37, 0.56, 6.6, 7.8, 8.6], "r²SCAN+rVV10": [0.29, 0.45, 7.8, 8.8, 9.4], "optB88-vdW": [0.26, 0.44, 7.8, 8.8, 9.4], "RPBE": [0.26, 0.42, 8.0, 8.9, 9.6], "bonds_at_the_saddle": "H–H 1.35 Å", "log10_prefactor": 12.7}, {"step": "H2* → H2(g)", "times": "6", "rev-vdW-DF2": [0.58, 0.58, 9.6, 10.5, 11.2], "r²SCAN+rVV10": [0.69, 0.69, 8.4, 9.5, 10.3], "optB88-vdW": [0.55, 0.55, 9.9, 10.7, 11.3], "RPBE": [0.33, 0.33, 12.3, 12.7, 13.0], "log10_prefactor": 15.6}]}, {"dose": "N2H4", "sum": "5/2 N2H4(g) + 4 CH3NC* → 8 HCN(g) + 7 H2(g) + N*", "steps": [{"step": "N2H4(g) → N2H4*", "times": "5/2", "rev-vdW-DF2": [-1.81, 0.0, 5.2, 5.1, 5.1], "r²SCAN+rVV10": [-1.91, 0.0, 5.2, 5.1, 5.1], "optB88-vdW": [-1.79, 0.0, 5.2, 5.1, 5.1], "RPBE": [-0.84, 0.0, 5.2, 5.1, 5.1]}, {"step": "CH3NC* → CN* + CH3*", "times": "4", "rev-vdW-DF2": [-0.23, 1.33, -0.1, 2.2, 3.9], "r²SCAN+rVV10": [-0.41, 1.33, -0.1, 2.2, 3.9], "optB88-vdW": [-0.26, 1.29, 0.3, 2.5, 4.1], "RPBE": [-0.08, 1.48, -1.6, 0.9, 2.8], "bonds_at_the_saddle": "N–C 1.95 Å", "log10_prefactor": 13.9}, {"step": "N2H4* → 2 NH2*", "times": "5/2", "rev-vdW-DF2": [-2.21, 0.25, 11.4, 11.8, 12.1], "r²SCAN+rVV10": [-2.37, 0.31, 10.8, 11.2, 11.6], "optB88-vdW": [-2.28, 0.21, 11.9, 12.2, 12.4], "RPBE": [-2.16, 0.24, 11.6, 11.9, 12.2], "bonds_at_the_saddle": "N–N 1.76 Å", "log10_prefactor": 14.0}, {"step": "CH3* → CH2* + H*", "times": "4", "rev-vdW-DF2": [-0.22, 0.64, 7.4, 8.4, 9.1], "r²SCAN+rVV10": [-0.15, 0.72, 6.7, 7.8, 8.6], "optB88-vdW": [-0.08, 0.7, 6.9, 8.0, 8.7], "RPBE": [0.0, 0.76, 6.2, 7.4, 8.3], "bonds_at_the_saddle": "C–H 1.70 Å", "log10_prefactor": 14.1}, {"step": "CH2* → CH* + H*", "times": "4", "rev-vdW-DF2": [-0.59, 0.08, 12.5, 12.6, 12.6], "r²SCAN+rVV10": [-0.54, 0.08, 12.5, 12.6, 12.6], "optB88-vdW": [-0.54, 0.1, 12.3, 12.4, 12.5], "RPBE": [-0.53, 0.08, 12.5, 12.5, 12.6], "bonds_at_the_saddle": "C–H 1.48 Å", "log10_prefactor": 13.3}, {"step": "NH2* → NH* + H*", "rev-vdW-DF2": [-0.28, 1.1, 2.9, 4.7, 6.0], "r²SCAN+rVV10": [-0.14, 1.23, 1.5, 3.5, 5.0], "optB88-vdW": [-0.21, 1.15, 2.4, 4.3, 5.6], "RPBE": [-0.09, 1.25, 1.4, 3.4, 4.9], "bonds_at_the_saddle": "N–H 1.34 Å", "log10_prefactor": 14.4}, {"step": "CH* → C* + H*", "times": "4", "rev-vdW-DF2": [-0.25, 0.51, 8.4, 9.2, 9.8], "r²SCAN+rVV10": [-0.2, 0.53, 8.3, 9.1, 9.7], "optB88-vdW": [-0.16, 0.57, 7.8, 8.7, 9.3], "RPBE": [-0.09, 0.61, 7.4, 8.4, 9.1], "bonds_at_the_saddle": "C–H 1.51 Å", "log10_prefactor": 13.8}, {"step": "NH2* + C* → CNH2*", "times": "4", "rev-vdW-DF2": [0.89, 1.48, -2.3, 0.5, 2.4], "r²SCAN+rVV10": [0.96, 1.55, -3.0, -0.1, 1.8], "optB88-vdW": [1.49, -2.4, 0.3, 2.2], "RPBE": [0.81, 1.37, -1.2, 1.4, 3.1], "bonds_at_the_saddle": "C–N 2.00 Å", "log10_prefactor": 13.4}, {"step": "CNH2* → CNH* + H*", "times": "4", "rev-vdW-DF2": [0.0, 1.33, 1.0, 3.2, 4.8], "r²SCAN+rVV10": [0.02, 1.36, 0.7, 3.0, 4.5], "optB88-vdW": [0.04, 1.33, 1.0, 3.2, 4.8], "RPBE": [0.13, 1.29, 1.4, 3.6, 5.0], "bonds_at_the_saddle": "N–H 1.52 Å", "log10_prefactor": 14.9}, {"step": "CNH* → CN* + H*", "times": "4", "rev-vdW-DF2": [-0.26, 0.84, 5.7, 7.0, 8.0], "r²SCAN+rVV10": [-0.29, 0.85, 5.6, 7.0, 7.9], "optB88-vdW": [-0.24, 0.83, 5.7, 7.1, 8.0], "RPBE": [-0.19, 0.85, 5.5, 6.9, 7.9], "bonds_at_the_saddle": "N–H 1.50 Å", "log10_prefactor": 14.4}, {"step": "NH* → H* + N*", "rev-vdW-DF2": [-0.07, 1.09, 2.9, 4.7, 6.0], "r²SCAN+rVV10": [-0.04, 1.09, 2.9, 4.7, 5.9], "optB88-vdW": [-0.01, 1.12, 2.5, 4.4, 5.7], "RPBE": [0.01, 1.11, 2.6, 4.5, 5.8], "bonds_at_the_saddle": "N–H 1.45 Å", "log10_prefactor": 14.3}, {"step": "CN* + H* → HCN*", "times": "8", "rev-vdW-DF2": [0.22, 0.49, 7.1, 8.1, 8.7], "r²SCAN+rVV10": [0.22, 0.46, 7.4, 8.3, 9.0], "optB88-vdW": [0.14, 0.46, 7.4, 8.3, 9.0], "RPBE": [0.16, 0.44, 7.6, 8.5, 9.1], "bonds_at_the_saddle": "C–H 1.55 Å", "log10_prefactor": 12.4}, {"step": "HCN* → HCN(g)", "times": "8", "rev-vdW-DF2": [2.39, 2.39, -8.5, -4.1, -1.0], "r²SCAN+rVV10": [2.56, 2.56, -10.2, -5.5, -2.2], "optB88-vdW": [2.3, 2.3, -7.4, -3.2, -0.3], "RPBE": [1.51, 1.51, 0.9, 3.7, 5.6], "log10_prefactor": 17.0}, {"step": "2 H* → H2*", "times": "7", "values": "as above"}, {"step": "H2* → H2(g)", "times": "7", "values": "as above"}]}]}, "competing_reactions": {"fastest_steps_of_each_reactant_and_ligand": {"Mo(N(CH3)2)4*": [{"step": "Mo(N(CH3)2)4* → Mo(N(CH3)2)3* + N(CH3)2*", "values": "as above"}, {"step": "Mo(N(CH3)2)4* → Mo(CH3NCH2)(N(CH3)2)3* + H*", "rev-vdW-DF2": [-0.61, 0.6, 7.4, 8.3, 9.0], "r²SCAN+rVV10": [-0.27, 0.69, 6.5, 7.6, 8.3], "optB88-vdW": [-0.44, 0.66, 6.8, 7.8, 8.5], "RPBE": [-0.24, 0.73, 6.1, 7.3, 8.1], "bonds_at_the_saddle": "C–H 1.57 Å", "log10_prefactor": 13.6}, {"step": "Mo(N(CH3)2)4* + H* → Mo(N(CH3)2)3* + HN(CH3)2*", "rev-vdW-DF2": [-1.44, 1.22, 0.7, 3.0, 4.6], "r²SCAN+rVV10": [-1.07, 1.38, -1.0, 1.6, 3.4], "optB88-vdW": [-1.51, 1.24, 0.6, 2.9, 4.5], "RPBE": [-1.99, 1.27, 0.2, 2.6, 4.2], "bonds_at_the_saddle": "Mo–N 3.78 Å, N–H 1.45 Å", "log10_prefactor": 13.7}, {"step": "Mo(N(CH3)2)4* → Mo(N(CH3)2)4(g)", "rev-vdW-DF2": [4.03, 4.03, -19.6, -12.2, -7.1], "r²SCAN+rVV10": [4.87, 4.87, -28.5, -19.6, -13.4], "optB88-vdW": [4.11, 4.11, -20.5, -13.0, -7.7], "RPBE": [0.47, 0.47, 13.0, 13.1, 13.1], "log10_prefactor": 23.2}], "N2H4*": [{"step": "N(CH3)2* + N2H4* → HN(CH3)2* + NH2NH*", "rev-vdW-DF2": [-0.59, 0.0, 13.0, 13.1, 13.1], "r²SCAN+rVV10": [-0.6, 0.0, 13.0, 13.1, 13.1], "optB88-vdW": [-0.62, 0.0, 13.0, 13.1, 13.1], "RPBE": [-0.66, 0.0, 13.0, 13.1, 13.1], "bonds_at_the_saddle": "N–H 1.20 Å, N–H 1.44 Å", "log10_prefactor": 13.1}, {"step": "N2H4* → 2 NH2*", "values": "as above"}, {"step": "N2H4* → NH2NH* + H*", "rev-vdW-DF2": [-0.65, 0.57, 9.0, 9.7, 10.2], "r²SCAN+rVV10": [-0.67, 0.61, 8.6, 9.4, 10.0], "optB88-vdW": [-0.63, 0.61, 8.6, 9.4, 10.0], "RPBE": [-0.48, 0.67, 8.0, 8.9, 9.5], "bonds_at_the_saddle": "N–H 1.45 Å", "log10_prefactor": 14.7}, {"step": "N2H4* → N2H4(g)", "rev-vdW-DF2": [1.81, 1.81, -1.1, 2.0, 4.3], "r²SCAN+rVV10": [1.91, 1.91, -2.2, 1.2, 3.5], "optB88-vdW": [1.79, 1.79, -0.9, 2.2, 4.4], "RPBE": [0.84, 0.84, 9.3, 10.6, 11.6], "log10_prefactor": 18.0}], "N(CH3)2*": [{"step": "N(CH3)2* + N2H4* → HN(CH3)2* + NH2NH*", "values": "as above"}, {"step": "N(CH3)2* → CH3NCH2* + H*", "values": "as above"}]}, "the_precursor_alone": {"about": "One dose and purge of the precursor on the clean face at 400 °C, in rev-vdW-DF2's simulation.", "gases_given_off_less_taken_up_per_nm2": {"H2(g)": 14, "HCN(g)": 5.8, "Mo(N(CH3)2)4(g)": -1.4, "CH3NCH2(g)": 0.0073}, "left_on_each_nm2": {"C*": 5.7, "N*": 5.0, "C2*": 0.074}, "one_of_its_routes": "Mo(N(CH3)2)4(g) → Mo(s) + 4 HCN(g) + 10 H2(g) + 4 C*", "steps": [{"step": "Mo(N(CH3)2)4(g) → Mo(N(CH3)2)4*", "values": "as above"}, {"step": "Mo(N(CH3)2)4* → Mo(N(CH3)2)3* + N(CH3)2*", "values": "as above"}, {"step": "Mo(N(CH3)2)3* → Mo(N(CH3)2)2* + N(CH3)2*", "rev-vdW-DF2": [0.08, 0.88, 4.4, 6.0, 7.1], "r²SCAN+rVV10": [0.04, 0.9, 4.3, 5.9, 7.0], "optB88-vdW": [0.09, 0.88, 4.4, 6.0, 7.1], "RPBE": [0.38, 0.87, 4.6, 6.1, 7.2], "bonds_at_the_saddle": "Mo–N 3.17 Å", "log10_prefactor": 13.7}, {"step": "Mo(N(CH3)2)2* → Mo(CH3NCH2)(N(CH3)2)* + H*", "rev-vdW-DF2": [-0.33, 0.62, 8.0, 8.9, 9.6], "r²SCAN+rVV10": [-0.27, 0.7, 7.1, 8.2, 8.9], "optB88-vdW": [-0.18, 0.73, 6.8, 7.9, 8.7], "RPBE": [-0.21, 0.67, 7.5, 8.5, 9.2], "bonds_at_the_saddle": "C–H 1.52 Å", "log10_prefactor": 14.3}, {"step": "Mo(CH3NCH2)(N(CH3)2)* → Mo(N(CH3)2)* + CH3NCH2*", "rev-vdW-DF2": [0.6, 1.31, -0.4, 2.0, 3.7], "r²SCAN+rVV10": [0.68, 1.31, -0.4, 2.0, 3.7], "optB88-vdW": [0.63, 1.3, -0.3, 2.1, 3.8], "RPBE": [0.75, 1.4, -1.3, 1.3, 3.1], "bonds_at_the_saddle": "Mo–N 3.27 Å", "log10_prefactor": 13.5}, {"step": "Mo(N(CH3)2)* → Mo(CH3NCH2)* + H*", "rev-vdW-DF2": [-0.11, 0.87, 6.2, 7.6, 8.6], "r²SCAN+rVV10": [-0.18, 0.89, 6.0, 7.4, 8.4], "optB88-vdW": [0.06, 0.96, 5.3, 6.8, 7.9], "RPBE": [0.14, 0.54, 9.7, 10.5, 11.0], "bonds_at_the_saddle": "C–H 1.57 Å", "log10_prefactor": 15.3}, {"step": "Mo(CH3NCH2)* → Mo* + CH3NCH2*", "rev-vdW-DF2": [-0.02, 0.7, 6.4, 7.7, 8.6], "r²SCAN+rVV10": [0.23, 0.86, 4.7, 6.3, 7.4], "optB88-vdW": [-0.02, 0.63, 7.1, 8.3, 9.1], "RPBE": [0.14, 0.67, 6.7, 7.9, 8.8], "bonds_at_the_saddle": "Mo–N 2.91 Å", "log10_prefactor": 13.9}, {"step": "N(CH3)2* → CH3NCH2* + H*", "times": "2", "values": "as above"}, {"step": "CH3NCH2* → CH3NCH* + H*", "times": "4", "values": "as above"}, {"step": "CH3NCH* → CH3NC* + H*", "times": "4", "values": "as above"}, {"step": "CH3NC* → CN* + CH3*", "times": "4", "values": "as above"}, {"step": "CH3* → CH2* + H*", "times": "4", "values": "as above"}, {"step": "CH2* → CH* + H*", "times": "4", "values": "as above"}, {"step": "CH* → C* + H*", "times": "4", "values": "as above"}, {"step": "CN* + H* → HCN*", "times": "4", "values": "as above"}, {"step": "HCN* → HCN(g)", "times": "4", "values": "as above"}, {"step": "2 H* → H2*", "times": "10", "values": "as above"}, {"step": "H2* → H2(g)", "times": "10", "values": "as above"}, {"step": "Mo* → Mo(s)", "reaction_energy_eV": {"rev-vdW-DF2": -2.04, "r²SCAN+rVV10": -2.27, "optB88-vdW": -1.96, "RPBE": -2.14}}]}, "by_thermodynamics": {"about": "Each reactant's most favourable overall reaction by itself or with the film, whatever its rate, among the calculated solids and this network's gases, by rev-vdW-DF2's free energy at 300 °C.", "Mo(N(CH3)2)4": {"reaction": "19 Mo2N(s) + Mo(N(CH3)2)4(g) → 8 Mo2C(s) + 23 MoN(s) + 12 H2(g)", "electronic energy, and free energy at 200, 300 and 400 °C with each gas at 1 bar, in eV": {"rev-vdW-DF2": [-6.73, -14.09, -15.07, -16.05], "r²SCAN+rVV10": [-6.39, -13.75, -14.73, -15.71], "optB88-vdW": [-6.58, -13.94, -14.92, -15.91], "RPBE": [-2.46, -9.83, -10.81, -11.79]}, "agreement": "The functionals agree on the sign at 300 °C, where they differ by up to 4.26 eV, or 31% of its mean size."}, "N2H4": {"reaction": "2 Mo2N(s) + N2H4(g) → 4 MoN(s) + 2 H2(g)", "electronic energy, and free energy at 200, 300 and 400 °C with each gas at 1 bar, in eV": {"rev-vdW-DF2": [-2.5, -3.19, -3.23, -3.28], "r²SCAN+rVV10": [-2.53, -3.21, -3.26, -3.31], "optB88-vdW": [-2.67, -3.35, -3.4, -3.44], "RPBE": [-1.3, -1.98, -2.02, -2.07]}, "agreement": "The functionals agree on the sign at 300 °C, where they differ by up to 1.38 eV, or 46% of its mean size."}}, "decomposition_in_the_gas": {"method": "Single points in Gaussian bases in our DFT code, on PBE0-D3(BJ) structures, for the single steps that a search with the learned potential OrbMol-v2 found likeliest. Saddles have transition-state theory's rates, and bonds that break without one a ceiling, from rejoining at every collision. The rates are for 10 Pa of the vapour in 100 Pa of N2, and are forward ones alone, so less is lost where the products rejoin. Surfaces, chains and routes of several steps aren't counted, and can be far faster. Against 5 measured rates of silanes' and aluminium alkyls' eliminations at high pressure, the rates were off by a mean factor of 18.1 in ωB97M-V, 19.8 in PBE0-D3(BJ) and 86.0 in r²SCAN-D4. As free-energy barriers, in ωB97M-V, 8 differences between them of over 0.2 eV (0.68 on average) were 29% off, and 100% had the right sign. So ωB97M-V missed our pass mark (tenfold, with differences under 50% off and 85% right in sign). No transition metal's rate was checked, nor the slowing at low pressure. These rates aren't in the simulation.", "Mo(N(CH3)2)4": {"fastest_at_400_°C": "Mo(N(CH3)2)4 → Mo(N(CH3)2)3(CH3N) + CH3", "log10 of a ceiling on the calculated channels' forward rate per second at 200, 300 and 400 °C": {"ωB97M-V": [-1.0, 2.5, 5.1], "PBE0-D3(BJ)": [0.7, 4.1, 6.2], "r²SCAN-D4": [4.8, 6.6, 6.8], "ωB97M(2)": [0.7, 4.1, 6.2]}}, "N2H4": {"fastest_at_400_°C": "N2H4 → 2 NH2", "doubts": ["The total lacks N2H4 → NHNH + H2, which has no rate but may be faster."], "log10 of a ceiling on the calculated channels' forward rate per second at 200, 300 and 400 °C": {"ωB97M-V": [-16.7, -11.6, -8.0], "PBE0-D3(BJ)": [-16.1, -11.1, -7.6], "r²SCAN-D4": [-13.5, -9.0, -5.9], "ωB97M(2)": [-16.8, -11.7, -8.1], "CCSD(T)": [-15.6, -10.7, -7.3]}}}}, "simulated_growth": {"about": "Simulated every 25 °C. Growth is the metal's atoms a nm² in the last cycle, and counts from 0.15. It's unlimited, as in chemical vapour deposition, if it's over 30 or if a dose of the precursor by itself still deposits over a quarter as much after 200 to 1,900 s of it, on the shared steps, which lack any traps or routes that this cycle's add. That deposit may then still be changing, by tenfold or more. What one reactant deposits otherwise is named at about that share, and etching is a net loss of the metal. Such rates assume an endless supply of gas. Self-limited growth needn't be saturated, since the cycle may clear the residues that stop a reactant by itself. A window is where growth is self-limited, the metal's share of the deposit is within 9 at.% of the film's, the precursor doesn't go on depositing with its residues, and no foreign solid is named. One is named only if it's favoured at the end of every dose (in unlimited growth, of the precursor's), among the elements and the incomplete set of compounds, nearly all binary, that were calculated. The face also has to hold over one atom a nm² of each of its foreign elements, even if only in whole ligands, so a solid may be favoured within a window too. Of several, the one that gains most for each of its atoms is named, though another may be more stable. Wherever growth passed those tests as self-limited, up to five cycles were also run with the precursor's dose 100 times as long, and likewise with that of any co-reactant with Al or Zn. The precursor's part of a deposit is its metal, and that co-reactant's is all the rest. Unless that part was then under 4.5 atoms a nm², or under 7.5 times the usual growth, whole runs followed with the dose 10 and 100 times as long, and one that swings gives its mean. A rise from one length to the next is steep if each usual dose's length adds over 0.15 atoms a nm², and over a quarter of the usual growth. Growth doesn't count as self-limited where that part passes 45 atoms a nm² (80 for the precursor on a metal, with a co-reactant of Si or B, or with one of Al or Zn where the precursor alone deposits under 0.15) with or after a steep rise, even if it then levels off. Where the hundredfold dose gave under 45, but over 13.5 and over 22.5 times the usual growth, a dose 1,000 times as long was run too, which counts only if its own rise is steep. All those runs start from the clean face, which a longer dose can poison sooner, so a rise can be missed. The amounts are given up to 400 °C, and not for the further runs. All four functionals put every checked deposition from a halide, a carbonyl or RuO4 too far uphill, by about half of its enthalpy's mean size, so a lack of growth, or etching, may be false even where they agree.", "doubt": "On a nitride the model has only some of the states through which a real cycle may run, and the metal has to lose its halogens and organic ligands before it joins the film. That can decide the outcome, so a lack of growth may be false. In rev-vdW-DF2 a deposit of another composition grows at 200 to 650 °C, which doesn't count as the film. At 200 °C the solids gain 1.0 N for each Mo. The precursor's carbon has no sink in the model's main runs, so any that stays shuts the face, and limits the growth by assumption. A lack of deposition by the precursor alone, or a window's upper end, is therefore no sign that it's stable. In the other limit, if its carbon can also become graphite with no barrier, which may be too easy, the precursor alone first goes on depositing at 300 °C in rev-vdW-DF2. Only bare C atoms and chains become graphite, so any other fragments can jam the face, and delay that by over 100 K. Near or below the simulated amounts of C* and N*, DFT's layers rebuild the face or react, so their saturation is unsure, and a real face may go on reacting.", "rev-vdW-DF2": {"outcomes": {"50 to 175 °C": "no growth of Mo2N, with solid C favoured", "200 to 350 °C": "self-limited growth, off the film's composition, with solid C favoured", "375 to 650 °C": "self-limited growth, off the film's composition"}, "°C": [100, 150, 200, 250, 300, 350, 400], "Mo in a cycle": [0, 0, 0.2, 0.43, 0.47, 1.0, 1.3], "N in a cycle": [0, 0, 0.2, 0.43, 0.47, 1.0, 1.3], "Mo from the precursor alone, with no sink for its carbon": [0, 0.012, 0, 0, 0, 0, 0], "Mo from the precursor alone, if its residues can form solids, and its carbon graphite, with no barrier": [0, 0.012, 0, 0.0073, 0.94, 3.9, 36], "still_changing_in_the_last_cycle": "125 °C", "C left in broken ligands by its first dose": [7.2, 7.5, 10, 11, 9.7, 5.7, 5.8], "at_175_°C_where_the_cycles_give_no_growth": {"left_on_each_nm2": {"N*": 11, "CH2NC*": 4.0, "Mo(N(CH3)2)2N*": 0.34, "C*": 0.26}, "most_limiting_step": "CH2NC* → CN* + CH2*, in the dose and purge of N2H4. Its barrier on the bare face is 1.18 eV. Made ten times faster both ways, it raises the growth a few cycles later from 0.024 to 0.088, the most of 28 tried that pile up no residue. Over the last 20 of 200 more cycles the mean growth is 0.11 with that haste, and 0.024 without."}}, "r²SCAN+rVV10": {"outcomes": {"50 to 225 °C": "no growth of Mo2N, with solid C favoured", "250 to 400 °C": "self-limited growth, off the film's composition, with solid C favoured", "425 to 650 °C": "self-limited growth, off the film's composition"}, "°C": [100, 150, 200, 250, 300, 350, 400], "Mo in a cycle": [0, 0, 0.038, 0.23, 0.38, 0.39, 1.1], "N in a cycle": [0, 0, 0.038, 0.23, 0.38, 0.39, 1.1], "Mo from the precursor alone, with no sink for its carbon": [0, 0.022, 0, 0, 0, 0, 0], "Mo from the precursor alone, if its residues can form solids, and its carbon graphite, with no barrier": [0, 0.023, 0.0066, 0.056, 0.88, 2.7, 15], "C left in broken ligands by its first dose": [7.3, 7.5, 10, 11, 10, 6.6, 7.6], "at_225_°C_where_the_cycles_give_no_growth": {"left_on_each_nm2": {"N*": 11, "C*": 4.3, "CH2NC*": 1.2, "CN*": 0.22}, "most_limiting_step": "CNH2* → CNH* + H*, in the dose and purge of N2H4. Its barrier on the bare face is 1.36 eV. Made ten times faster both ways, it raises the growth a few cycles later from 0.13 to 0.31, the most of 30 tried that pile up no residue. Over the last 20 of 200 more cycles the mean growth is 0.31 with that haste, and 0.13 without."}}, "optB88-vdW": {"outcomes": {"50 to 225 °C": "no growth of Mo2N, with solid C favoured", "250 to 325 °C": "self-limited growth, off the film's composition, with solid C favoured", "350 to 650 °C": "self-limited growth, off the film's composition"}, "°C": [100, 150, 200, 250, 300, 350, 400], "Mo in a cycle": [0, 0, 0.095, 0.34, 0.35, 0.41, 0.69], "N in a cycle": [0, 0, 0.095, 0.34, 0.35, 0.41, 0.69], "Mo from the precursor alone, with no sink for its carbon": [0, 0.0095, 0, 0.0067, 0, 0, 0], "Mo from the precursor alone, if its residues can form solids, and its carbon graphite, with no barrier": [0, 0.0095, 0, 0.041, 1.7, 10, 110], "still_changing_in_the_last_cycle": "125 and 275 to 375 °C", "C left in broken ligands by its first dose": [7.1, 7.5, 10, 10, 7.4, 6.4, 6.4], "at_225_°C_where_the_cycles_give_no_growth": {"left_on_each_nm2": {"N*": 11, "CH3NC*": 4.2, "C*": 0.49, "CN*": 0.18}, "most_limiting_step": "N2H4* → NH2NH* + H*, in the dose and purge of N2H4. Its barrier on the bare face is 0.61 eV. Made ten times faster both ways, it raises the growth a few cycles later from 0.14 to 0.66, the most of 30 tried that pile up no residue. Over the last 20 of 200 more cycles the mean growth is 0.65 with that haste, and 0.14 without."}}, "RPBE": {"outcomes": {"50 to 525 °C": "no growth of Mo2N", "550 to 575 °C": "no growth of Mo2N; a dose converts or removes nearly all of the main solid within reach, so the amounts may depend on that assumed depth", "600 °C": "no growth of Mo2N", "625 to 650 °C": "no growth of Mo2N; a dose converts or removes nearly all of the main solid within reach, so the amounts may depend on that assumed depth"}, "°C": [100, 150, 200, 250, 300, 350, 400], "Mo in a cycle": [0, 0, 0, 0, 0, 0, 0], "N in a cycle": [0, 0, 0, 0, 0, 0, 0], "Mo from the precursor alone, with no sink for its carbon": [0, 0, 0, 0, 0, 0, 0], "Mo from the precursor alone, if its residues can form solids, and its carbon graphite, with no barrier": [0, 0, 0, 0, 0, 0, 0], "still_changing_in_the_last_cycle": "450 to 475 °C", "C left in broken ligands by its first dose": [0.9, 0.39, 0.2, 0.12, 0.07, 0.043, 0.029], "at_400_°C_where_the_cycles_give_no_growth": {"left_on_each_nm2": {"N*": 11, "CN*": 0.6}, "most_limiting_step": "Mo(N(CH3)2)4* → Mo(N(CH3)2)3* + N(CH3)2*, in the dose and purge of Mo(N(CH3)2)4. Its barrier on the bare face is 0.14 eV. Made ten times faster both ways, it raises the growth a few cycles later from 0.0024 to 0.0041, the most of 35 tried that pile up no residue. Over the last 20 of 200 more cycles the mean growth is 0.0042 with that haste, and 0.0024 without."}}, "rev-vdW-DF2, if every adsorbate crowds every other": {"50 to 150 °C": "no growth of Mo2N, with solid C favoured", "175 to 275 °C": "no growth of Mo2N, with solid C favoured; the precursor by itself deposits more if its residues can form Mo2C", "300 to 325 °C": "no growth of Mo2N, with solid C favoured; the precursor by itself deposits more if its residues can form MoC", "350 to 525 °C": "no growth of Mo2N; the precursor by itself deposits more if its residues can form MoC", "550 to 650 °C": "self-limited growth, off the film's composition"}}, "one_simulated_cycle": {"about": "Cycle 100 of rev-vdW-DF2's simulation at 300 °C, on each nm². Only the largest amounts are given.", "doses": [{"dose": "Mo(N(CH3)2)4", "gases_given_off_less_taken_up": {"H2(g)": 2.5, "HCN(g)": 1.8, "Mo(N(CH3)2)4(g)": -0.47}, "left_after_its_purge": {"N*": 11, "C*": 3.6, "CH3NC*": 1.5, "C2*": 0.55}, "change_in_solids": {"MoN(s)": 0.47}}, {"dose": "N2H4", "gases_given_off_less_taken_up": {"H2(g)": 260, "N2H4(g)": -130, "N2(g)": 130, "HCN(g)": 1.8, "NH3(g)": 0.46, "CH3NCH2(g)": 0.062}, "left_after_its_purge": {"N*": 11, "C*": 3.3, "CN*": 1.5, "C2*": 0.57}, "change_in_solids": {}}]}, "simulated_window_up_to_400_°C": {"rev-vdW-DF2": "none", "r²SCAN+rVV10": "none", "optB88-vdW": "none", "RPBE": "none", "agreement": "No functional has one.", "rev-vdW-DF2, if every adsorbate crowds every other": "none", "self-limited growth, without the window's other conditions": {"rev-vdW-DF2": "200 to 400 °C", "r²SCAN+rVV10": "250 to 400 °C", "optB88-vdW": "250 to 400 °C", "RPBE": "none"}}}